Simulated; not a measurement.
{"formula": "Sc2CI2", "space_group": "P-3m1", "property": "a calculation that gave no result", "of": {"calculation": "an absorption spectrum with spin–orbit coupling", "settings": {"gap": "HSE06", "wavelength": 589, "thickness": 500}}, "method": {"name": "an absorption spectrum with spin–orbit coupling, for the crystal as relaxed in r²SCAN+rVV10", "program": "dft"}, "notes": ["The remaining notes are on the crystal's structure and ground state.", "With spin–orbit coupling a gap in r²SCAN+rVV10 is usually too narrow, so it needn't be nearer the real one than the gap without."], "caution": "The crystal's structure or ground state is in some doubt; see the notes after the results.", "structure": {"cell": {"a": 3.65, "c": 10.024}, "sites": [["Sc", "2d", "1/3", "2/3", 0.1177], ["C", "1a", 0, 0, 0], ["I", "2d", "1/3", "2/3", 0.6792]], "relaxed_in": "r²SCAN+rVV10", "starting_structure": "a calculated one from the Alexandria database"}, "ground_state": {"method": "r²SCAN+rVV10", "program": "dft", "energy_above_hull_meV_per_atom": 24, "magnetic_order": "none"}, "notes_on_the_results": {"notes": ["With spin–orbit coupling r²SCAN's bands have no gap, against 0.31 eV without it, and a metal's spectrum with the coupling hasn't been set up here.", "The remaining notes are on the crystal's structure and ground state.", "In r²SCAN+rVV10, a gap as narrow as this crystal's is often half the real one, or less."]}, "run_times": {"this_calculation": ["r²SCAN single point, 2 runs (5 atoms): 6 s (144 k-points) and 10 s (400 k-points) on 4 vCPUs (Intel Xeon).", "r²SCAN single point with band energies, 3 runs (5 atoms, 225 k-points): from 7 s (bands at 11 k-points) to 12 s (bands at 139 k-points) on 4 vCPUs (Intel Xeon), summing to 27 s.", "r²SCAN+SOC single point with band energies (5 atoms, 144 k-points, with a search for the band edges over many further k-points): 10 s on 16 vCPUs (Intel Xeon).", "Together these used 5.5 vCPU-minutes."]}}